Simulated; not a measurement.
{"formula": "Ba3ZrSn2O9", "space_group": "P-3m1", "property": "surface energy and band edges", "of": {"face": "(0 1 -1 2)", "termination": "half a plane of O, with BaSnO at 0.50 Å, 2 O at 0.97 Å and BaZrO at 1.47 Å beneath it as cut"}, "method": {"name": "r²SCAN on a slab, with HSE06 for the band edges that are marked so", "program": "dft", "known_error": "In our tests on ten faces, ionisation energies were on average 0.4 eV off in HSE06 and 0.8 in r²SCAN, and up to 1.1 and 1.7 too low (MgO), and seven faces' affinities 0.3 and 0.4 eV off on average, and up to 0.9 and 1.2; the surface energy is untested."}, "notes": ["The band edges are the crystal's own, and leave out the face's states in the gap.", "The cut leaves half of one plane on each side, and a face that ends in a whole plane can have very different values.", "The cut breaks 24.6 Ba–O (2.92 to 2.96 Å), 5.5 Sn–O (2.07 Å) and 2.7 Zr–O (2.09 Å) bonds per nm², for the two new faces together.", "The slab is bare and stoichiometric. A learned potential (PET-OMat) chose its cut and starting positions, from which r²SCAN relaxed it, with its middle held. A reconstruction may have been missed.", "The values leave out spin–orbit coupling.", "The remaining notes are on the crystal's structure and ground state.", "The gap in r²SCAN is typically 20 to 30% too narrow, by our tests."], "caution": "Some of these results are doubtful; see the notes after them.", "values": {"surface_energy_J_per_m2": 1.28, "ionisation_energy_eV": 5.97, "electron_affinity_eV": 2.45, "ionisation_energy_hse06_eV": 6.69, "electron_affinity_hse06_eV": 2.21, "gap_at_face_eV": 3.03, "filled_surface_states_above_valence_top_eV": 0.49, "tensile_surface_stress_averaged_over_directions_N_per_m": 0.6, "outer_atoms_move_out_from_slab_middle_A": {"O": 0.38}}, "structure": {"cell": {"a": 5.875, "c": 7.197}, "sites": [["Ba", "1a", 0, 0, 0], ["Ba", "2d", "1/3", "2/3", 0.3302], ["Zr", "1b", 0, 0, 0.5], ["Sn", "2d", "1/3", "2/3", 0.8339], ["O", "3e", 0.5, 0, 0], ["O", "6i", 0.1677, 0.8323, 0.6683]], "relaxed_in": "r²SCAN", "starting_structure": "a calculated one from the Alexandria database", "slab": {"atoms": 90, "thickness_A": 17.6, "surface_cell": {"a": 5.87, "b": 12.46, "gamma": 90.0}}}, "ground_state": {"method": "r²SCAN", "program": "dft", "energy_above_hull_meV_per_atom": 0, "magnetic_order": "none"}, "notes_on_the_results": {"notes": ["Relaxing moves O atoms by up to 1.5 Å, so the values are of a face that has rearranged, and may no longer end as it was cut."]}, "run_times": {"this_property": ["The learned potential PET-OMat, first guess at the structure, which DFT may not use (15 atoms): 7 s on 4 vCPUs (Intel Xeon).", "The learned potential PET-OMat, screening and relaxations of candidate slabs, 3 runs (at most 128 atoms): from 1.7 min (1 face) to 6.1 min (13 faces) on 16 vCPUs, summing to 9.6 min.", "r²SCAN single point, 8 runs (cell with vacuum): from 17 s (45 atoms, 9 k-points) to 59 s (90 atoms, 8 k-points) on 16 vCPUs (AMD EPYC), summing to 4.6 min.", "r²SCAN single point, 5 runs: from 15 s (15 atoms, 60 k-points) to 39 s (60 atoms, 3 k-points, cell with vacuum) on 4 vCPUs (AMD EPYC), summing to 2.1 min.", "r²SCAN relaxation in a fixed cell, 6 runs (cell with vacuum): from 30 s (45 atoms, 9 k-points, 6 steps) to 85 s (90 atoms, 6 k-points, 7 steps) on 16 vCPUs (AMD EPYC), summing to 4.3 min.", "r²SCAN single point with band energies, 3 runs (cell with vacuum): from 79 s (60 atoms, 12 k-points, bands at 22 k-points) to 2.4 min (90 atoms, 8 k-points, bands at 18 k-points) on 16 vCPUs (AMD EPYC), summing to 5.4 min.", "r²SCAN single point with band energies (15 atoms, 36 k-points, bands at 1 k-point): 7 s on 4 vCPUs (AMD EPYC).", "HSE06 single point with band energies (15 atoms, 36 k-points, bands at 1 k-point): 16 s on 16 vCPUs (AMD EPYC).", "HSE06 single point, 3 runs (cell with vacuum): from 58 s (45 atoms, 6 k-points) to 82 s (60 atoms, 3 k-points) on 16 vCPUs (AMD EPYC), summing to 3.5 min.", "Together these used 7.6 vCPU-hours.", "These runs were for 3 cuts of its faces together."]}}